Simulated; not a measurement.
{"title": "A matched pair for the selective deposition of Mo: MoOF₄, with aniline as the inhibitor, on TiN(100) and on SiO₂", "precursor": "MoOF₄ [tetrafluorooxomolybdenum]", "inhibitor": "aniline", "co-reactant": "H₂ [hydrogen]", "series": ["Selective deposition: each precursor, after aniline, on two surfaces. The first is bare TiN(100), and the second is amorphous SiO₂ with 4.1 OH per nm²", "Selective deposition: MoOF₄ [tetrafluorooxomolybdenum], after each inhibitor, on two surfaces. The first is bare TiN(100), and the second is amorphous SiO₂ with 4.1 OH per nm²"], "method": "Plane-wave PAW DFT, on periodic slabs. Learned potentials quenched any glass and proposed the poses and paths, and r²SCAN+rVV10 refined the lowest, so it gives the structures, bond lengths and charges. The other functionals' energies are single points on those structures, with hybrids only where the slab has a gap. A lower pose or path may exist, and only a few sorts of first reaction were searched. On a layer those were up to three sorts at what is left of the surface, and one attack on the inhibitor.", "known_errors": "Such calculations failed our test of whether they predict a measured selectivity. A kinetic rule, which we fixed beforehand, turned their energies into a call of growth on one surface, on the other, or with no selectivity. It was right for 22 of 50 published cases (44%), where always saying “no selectivity” is right for 25. Of the 25 selective cases it got 6 and had 3 backwards, and it called 9 of the other 25 selective. Where all the functionals agreed it was right for 19 of 38. On 24 further cases it got 11, as does that same guess. This tests the slabs, the energies and that rule together, and says nothing of any one energy's accuracy. The simpler comparisons of rates that are given here weren't tested themselves, and neither they nor the methods' agreement should be read as a forecast of whether or where a film grows. Each surface is one small, ideal patch, which is taken to stay as it is. A rate is that of the most reactive site that was found, however scarce, so a face with few such sites can seem as reactive as one with many. Steps, grain boundaries, dirt, later reactions, the precursor's decomposition in the gas and the growth of nuclei are left out, so a ratio of first steps' rates isn't a film's selectivity. This method's transition states missed our check against measurements: r²SCAN+rVV10 put 18 of 19, mostly of small molecules on silicon and metals, lower against the gas than experiments do, and was off by 0.38 eV on average (76% of their mean size, or 3.7 decades in a rate at 250 °C), and rev-vdW-DF2 by 0.30 eV (59%). A second check judged r²SCAN+rVV10's mean errors by pass marks that we fixed beforehand. Its measurements are mostly of small molecules, and its desorptions mostly of weakly bound ones, near 200 K. The 55 free-energy barriers to desorption from metals were 22% off, mostly too high, which passes, but is no better than guessing one value for all (rev-vdW-DF2 was 30% off, mostly too low, and misses). Without Au and Ag r²SCAN+rVV10's error is 32%, which would miss. The 31 on bare oxides and graphite were 18% off, which passes (rev-vdW-DF2 was 29% off, and misses). The 20 prefactors of desorption were 1.5 decades off, mostly too high, which only just passes, but is no better than guessing one value for all. The 16 free-energy barriers to a first reaction on metals were 26% off, mostly too low, which misses (rev-vdW-DF2 was 26% off, mostly too low, and misses). The 14 free-energy barriers to a layer's decomposition on metals were 51% off, mostly too high, which misses, and is no better than guessing one value for all (rev-vdW-DF2 was 50% off, and misses). The worst was four times too high, in a perfect layer that left its fragments no free site, and 3 more layers gave no value. The 10 chances that a precursor reacts at a collision were 4.2 decades off, too high in 8, which misses, and is no better than guessing one value for all (rev-vdW-DF2 was 4.0 decades off, too high in 8, and misses). About half of those references are our estimates from the dose that saturates a face, whereas the calculation is for its best site. The 12 chances that H₂ or CH₄ reacts at a collision with a metal were 1.6 decades off, too high in 12, which passes (rev-vdW-DF2 was 1.0 decades off, too high in 10, and passes). The 43 full layers' densities were 27% off, which misses. On metals the outcome was right for 42 of 43 molecules that react on heating, and 18 of 27 that leave whole, which misses. Another 5 of its slowest cases hadn't ended. No rate was checked for a precursor of Mo, Ru or Hf, on a native oxide, or for any precursor on a layer. The SiO₂ slab isn't in its lowest form. The values here count from the slab as it was prepared, unless they say otherwise.", "definitions": "Energies are electronic ones, in eV, with no zero-point term. A binding energy, a top and a reaction energy count from the surface and the molecule apart, and are negative where they lie lower. A reaction's top is its highest saddle, or what stands in for one, and its products may lie higher still. Its barrier is that top above the whole molecule's bound state, as it's given. No barrier was searched between that state and the gas or a path's start, so the desorption barrier is taken as the binding's size. A reaction's values are those of the site where its path was followed, and its product may lie lower at another. A table of the fastest reaction's rates takes each method's own fastest at each temperature. But on a layer each reaction's way in from the gas was followed too, and gives the top where it's the harder step. A layer's loss counts from the intact layer, with any co-reactant apart. It's that of one of the better-held molecules, so a weaker one may go sooner, and the last ones later. A method that has no value for it is given r²SCAN+rVV10's in the fates. Those and the uptakes are a freshly dosed layer's, before any co-reactant. A star marks what is bound to the surface, and ·H a molecule or ligand that has taken up a hydrogen.", "rates": {"about": "Rates are by transition-state theory, from each named method's energies on r²SCAN+rVV10's structures, with a value for each temperature. The spread is the range of the methods' logarithms. rev-vdW-DF2 and optB88-vdW are close kin, so their agreement shows little. Gases are ideal, with their translation, rigid rotation, symmetry number and spin. Calculated vibrations are r²SCAN+rVV10's harmonic ones, of the whole molecule and of the surface's light atoms that it engages. A small imaginary one counts as real, and any under 50 cm⁻¹ is raised to that. Vibrations from the clean face are r²SCAN+rVV10's harmonic ones for the same sort of state without the inhibitor, so they leave out any entropy that crowding takes. Estimated vibrations come from a rule of ours, which turns a gas's rigid motions into soft vibrations and is fitted to calculated ones, so their prefactors are only typical ones. On 919 calculated states, most of them outside that fit, it misses the free energy's thermal part by 12% on average (about 13-fold in a rate at 280 °C), and by far more with bulky ligands, so it's shifted to match a like calculated state where there is one. Every site is taken to cover 0.2 nm², to match the calculated one, to ignore its neighbours and to trap each molecule that strikes it while it's empty. Desorption follows from that by detailed balance. “At once” marks a constant over kT/h, about 10¹³ s⁻¹, where this theory fails and no spread is given. A reaction's rate is how fast an unreacted site is converted for good, if that were its only reaction. A product can fall back until its by-product leaves, or until a further step uses it up, which is assumed to take a second. Only the time that a site spends unreacted is counted, so a rate can exceed that step's. A layer's group that leaves as a molecule counts as lost only once it's in the gas. An H atom that splits off an arriving molecule on a metal is assumed not to return. The rate includes the wait for a molecule, so it can't exceed the collisions, and methods that all reach that limit may still differ on the barrier. Tunnelling, other conformers and a weakly bound molecule's free gliding are left out, so the spread isn't the whole error. These are single steps on an ideal face, and not rates of growth.", "celsius": [250, 400, 550], "pressures_Pa": {"precursor": 10, "inhibitor": 100, "co-reactant": 100}}, "surfaces": {"TiN(100)": {"is": "bare TiN(100)", "work_function_eV": {"r²SCAN+rVV10": 2.79}}, "SiO₂": {"is": "amorphous SiO₂ with 4.1 OH per nm²", "note": "This is one patch of 1.5 nm² of one glass, whose sites differ from each other and from other patches'. It has strained small rings, and hollows about 5 Å deep.", "slab's_band_edges_from_the_vacuum_eV": {"r²SCAN+rVV10": {"highest_filled": -8.15, "lowest_empty": -1.93}, "HSE06-D3(BJ)": {"highest_filled": -9.09, "lowest_empty": -1.75}}}}, "precursor_on_the_clean_surfaces": {"TiN(100)": {"cell": "1.16 nm², 104 atoms before the gas, 3×3 k-points and 570 eV", "whole_molecule": {"held_by": "1 bond between its O and the face's Ti, 3 bonds between its F and the face's Ti and 1 bond between its Mo and the face's N", "shortest_distances_Å": {"its O to the face's Ti": 1.79, "its F to the face's Ti": 1.99, "its Mo to the face's N": 2.11}, "its_most_stretched_bond": "Mo–O, by 18%", "bader_charge_of_the_bound_molecule_e": -1.66, "binding_energy_eV": {"r²SCAN+rVV10": -5.26, "rev-vdW-DF2": -4.16, "optB88-vdW": -4.47, "spread": "1.10 eV (21%)"}, "vibrations": "calculated", "desorption": {"log10_prefactor_per_second_at_400_C": 17.7, "log10_rate_constant_per_second": {"r²SCAN+rVV10": [-31.9, -20.8, -13.8], "rev-vdW-DF2": [-21.3, -12.6, -7.1], "optB88-vdW": [-24.3, -14.9, -9.0], "spread": [10.6, 8.2, 6.7]}}}, "fastest_reaction_by_r²SCAN+rVV10_at_400_C": {"equation": "MoOF₄ → MoOF₃* + F*", "doubts": ["Some of these results are doubtful; see the notes after them."], "sort": "scission of its Mo–F bond", "lengths_at_its_top_Å": {"Mo–F, parting": 2.92}, "bader_charge_of_the_gas's_atoms_at_its_end_e": -2.04, "reaction_energy_eV": {"r²SCAN+rVV10": -5.47, "rev-vdW-DF2": -4.56, "optB88-vdW": -4.87, "spread": "0.91 eV (17%)"}, "vibrations": "calculated", "log10_prefactor_per_second_at_400_C": 12.5, "notes_on_the_results": {"doubts": ["By r²SCAN+rVV10 at 400 °C its product mostly falls back, so its rate rests on the assumed further step, and would be higher if that is quicker."]}}, "other_reactions": [{"equation": "MoOF₄ → MoF₄* + O*", "r²SCAN+rVV10": {"reaction_energy_eV": -4.52}, "notes_on_the_results": {"doubts": ["At 400 °C its product mostly falls back."]}}]}, "SiO₂": {"cell": "1.45 nm², 101 atoms before the gas, 1×1 k-points and 570 eV", "whole_molecule": {"held_by": "1 bond between its Mo and the face's O and 1 hydrogen bond between its F and the face's H", "shortest_distances_Å": {"its Mo to the face's O": 2.35, "its F to the face's H": 1.87}, "its_most_stretched_bond": "Mo–F, by 3%", "bader_charge_of_the_bound_molecule_e": -0.07, "binding_energy_eV": {"r²SCAN+rVV10": -1.06, "rev-vdW-DF2": -0.86, "optB88-vdW": -0.98, "HSE06-D3(BJ)": -0.99, "ωB97M-V": -1.02, "spread": "0.20 eV (19%)"}, "vibrations": "calculated", "desorption": {"log10_prefactor_per_second_at_400_C": 17.1, "log10_rate_constant_per_second": {"r²SCAN+rVV10": [8.1, 10.2, 11.4], "rev-vdW-DF2": [10.1, 11.7, 12.7], "optB88-vdW": [8.9, 10.7, 11.9], "HSE06-D3(BJ)": [8.8, 10.7, 11.8], "ωB97M-V": [8.5, 10.4, 11.6], "spread": [2.0, 1.5, 1.3]}}}, "fastest_reaction_by_r²SCAN+rVV10_at_400_C": {"equation": "O–H* + MoOF₄ → O–MoOF₃* + HF", "sort": "exchange of its F with the face's O–H", "lengths_at_its_top_Å": {"O–H, parting": 1.03, "H–F, forming": 1.41, "Mo–O, forming": 2.06}, "reaction_energy_with_the_by_product_in_the_gas_eV": {"r²SCAN+rVV10": -0.51, "rev-vdW-DF2": -0.34, "optB88-vdW": -0.46, "HSE06-D3(BJ)": -0.55, "ωB97M-V": -0.55, "spread": "0.21 eV (41%)"}, "desorption_barrier_of_the_by_product_eV": {"r²SCAN+rVV10": 0.29, "rev-vdW-DF2": 0.25, "optB88-vdW": 0.25, "HSE06-D3(BJ)": 0.2, "ωB97M-V": 0.18, "spread": "0.11 eV (38%)"}, "vibrations": "calculated", "log10_prefactor_per_second_at_400_C": 12.5}, "other_reactions": [{"equation": "O–H* + MoOF₄ → O–MoF₄(OH)*", "r²SCAN+rVV10": {"reaction_energy_eV": -0.4}, "notes_on_the_results": {"doubts": ["At 400 °C its product mostly falls back."]}}, {"equation": "MoOF₄ → MoOF₃* + F*, opening one of the face's Si–O bonds", "r²SCAN+rVV10": {"reaction_energy_eV": -1.48}, "notes_on_the_results": {"doubts": ["At 400 °C its product mostly falls back."]}}]}}, "inhibitor_on_the_clean_surfaces": {"TiN(100)": {"cell": "1.16 nm², 104 atoms before the gas, 3×3 k-points and 510 eV", "whole_molecule": {"held_by": "1 bond between its N and the face's Ti", "shortest_distances_Å": {"its N to the face's Ti": 2.37}, "bader_charge_of_the_bound_molecule_e": -0.05, "binding_energy_eV": {"r²SCAN+rVV10": -1.35, "rev-vdW-DF2": -1.16, "optB88-vdW": -1.31, "spread": "0.19 eV (14%)"}, "vibrations": "calculated", "desorption": {"log10_prefactor_per_second_at_400_C": 17.4, "log10_rate_constant_per_second": {"r²SCAN+rVV10": [5.7, 8.3, 9.9], "rev-vdW-DF2": [7.5, 9.7, 11.1], "optB88-vdW": [6.0, 8.6, 10.2], "spread": [1.8, 1.4, 1.2]}}}, "fastest_reaction_by_r²SCAN+rVV10_at_400_C": {"equation": "aniline → NHPh* + H*, by N–H scission, with the H going to the face's N", "doubts": ["Some of these results are doubtful; see the notes after them."], "sort": "scission of its N–H bond at the face's N", "lengths_at_its_top_Å": {"N–H, parting": 1.37, "H–N, forming": 1.25}, "bader_charge_of_the_gas's_atoms_at_its_end_e": -0.31, "reaction_energy_eV": {"r²SCAN+rVV10": -0.71, "rev-vdW-DF2": -0.42, "optB88-vdW": -0.57, "spread": "0.29 eV (41%)"}, "vibrations": "calculated and estimated", "log10_prefactor_per_second_at_400_C": 12.8, "notes_on_the_results": {"doubts": ["By r²SCAN+rVV10 at 400 °C its H could return within a second, so its rate holds only if that H is carried off."]}}, "other_reactions": [{"equation": "aniline → C₆H₆N* + H*, by C–H scission, on the face's metal atoms", "doubts": ["Some of these results are doubtful; see the notes after them."], "r²SCAN+rVV10": {"reaction_energy_eV": -0.55}, "notes_on_the_results": {"doubts": ["Its reaction energy is that of a lower form of the product, to which no way was calculated."]}}, {"equation": "aniline → C₆H₆N* + H*, by C–H scission, with the H going to the face's N", "r²SCAN+rVV10": {"reaction_energy_eV": -0.03}, "notes_on_the_results": {"doubts": ["At 400 °C its product mostly falls back."]}}]}, "SiO₂": {"cell": "1.45 nm², 101 atoms before the gas, 1×1 k-points and 540 eV", "whole_molecule": {"held_by": "1 hydrogen bond between its N and the face's H", "shortest_distances_Å": {"its N to the face's H": 1.73}, "bader_charge_of_the_bound_molecule_e": 0.11, "binding_energy_eV": {"r²SCAN+rVV10": -1.13, "rev-vdW-DF2": -1.03, "optB88-vdW": -1.3, "HSE06-D3(BJ)": -1.16, "ωB97M-V": -1.17, "spread": "0.27 eV (24%)"}, "vibrations": "calculated", "desorption": {"log10_prefactor_per_second_at_400_C": 17.1, "log10_rate_constant_per_second": {"r²SCAN+rVV10": [7.5, 9.6, 11.0], "rev-vdW-DF2": [8.5, 10.4, 11.6], "optB88-vdW": [5.8, 8.4, 9.9], "HSE06-D3(BJ)": [7.2, 9.4, 10.8], "ωB97M-V": [7.1, 9.4, 10.8], "spread": [2.7, 2.0, 1.7]}}}, "fastest_reaction_by_r²SCAN+rVV10_at_400_C": {"equation": "OH* + aniline → NHPh* + H₂O", "doubts": ["Some of these results are doubtful; see the notes after them."], "sort": "condensation of its N–H with the face's O–H group", "lengths_at_its_top_Å": {"N–H, parting": 1.34, "O–H, parting": 1.34, "Si–N, forming": 1.85, "H–O, forming": 1.18}, "desorption_barrier_of_the_by_product_eV": {"r²SCAN+rVV10": 0.5, "rev-vdW-DF2": 0.38, "optB88-vdW": 0.46, "HSE06-D3(BJ)": 0.39}, "vibrations": "calculated", "log10_prefactor_per_second_at_400_C": 11.8, "notes_on_the_results": {"doubts": ["An approximate top stands in for its transition state, so its rate is rough.", "Its top is a saddle that a separate search of ours found, and wasn't converged again here."]}}, "other_reactions": [{"equation": "aniline → NHPh* + H*, by N–H scission, opening one of the face's Si–O bonds", "r²SCAN+rVV10": {"reaction_energy_eV": -0.46}, "notes_on_the_results": {"doubts": ["At 400 °C its product mostly falls back."]}}]}}, "inhibitor_layers": {"TiN(100)": {"form": "a layer of C₆H₆N from aniline, held by N–Ti bonds (aniline → C₆H₆N* + ½ H₂)", "doubts": ["Some of these results are doubtful; see the notes after them."], "molecules_in_the_cell": 8, "height_Å": 6.5, "bonds_to_the_face": {"N–Ti": {"for_each_molecule": 1.0, "mean_Å": 1.97}}, "share_of_the_face_hidden_from_above": 0.92, "widest_opening_from_above_Å": 0.9, "widest_opening_with_one_missing_Å": 2.0, "energy_of_adding_the_first_eV": {"r²SCAN+rVV10": -1.27, "rev-vdW-DF2": -0.99, "optB88-vdW": -1.19, "spread": "0.28 eV (22%)"}, "loss_by_H₂": {"equation": "C₆H₆N* + H₂ → aniline + H*", "note": "In r²SCAN+rVV10 its top is crossed far faster than this, and the rate is set by the escape of what leaves.", "reaction_energy_with_the_by_product_adsorbed_eV": {"r²SCAN+rVV10": -0.02, "rev-vdW-DF2": 0.06, "optB88-vdW": 0.09, "spread": "0.11 eV"}, "reaction_energy_with_the_by_product_in_the_gas_eV": {"r²SCAN+rVV10": 1.66, "rev-vdW-DF2": 1.6, "optB88-vdW": 1.86, "spread": "0.26 eV (16%)"}, "vibrations": "calculated", "log10_rate_per_molecule_per_second": {"r²SCAN+rVV10": [-1.6], "rev-vdW-DF2": [-6.9, -3.4, -1.2], "optB88-vdW": [-9.4, -5.4, -2.8]}}, "notes_on_the_results": {"doubts": ["The program warned of the cell with 4 molecules (density in vacuum).", "The program warned of the cell with 5 molecules (density in vacuum).", "The program warned of the cell with 6 molecules (density in vacuum).", "The program warned of the cell with 7 molecules (density in vacuum).", "The program warned of the cell with 8 molecules (density in vacuum).", "The program warned of the cell with 9 molecules (density in vacuum).", "The program warned of the layer with a hole (density in vacuum)."]}}, "SiO₂": {"form": "a layer of C₆H₆N from aniline, held by N–Si bonds, in place of some of the face's OH (aniline + OH* → C₆H₆N* + H₂O)", "molecules_in_the_cell": 5, "molecules_per_nm2": 3.4, "height_Å": 3.9, "bonds_to_the_face": {"N–Si": {"mean_Å": 1.7}}, "hydrogen_bonds": {"the face's O–H to its N": {"for_each_molecule": 0.2, "mean_Å": 1.78}, "its N–H to the face's O": {"for_each_molecule": 0.2, "mean_Å": 2.17}}, "share_of_the_face_hidden_from_above": 0.81, "widest_opening_from_above_Å": 3.2, "widest_opening_with_one_missing_Å": 4.3, "energy_of_adding_the_first_eV": {"r²SCAN+rVV10": 0.11, "rev-vdW-DF2": 0.12, "optB88-vdW": -0.07, "HSE06-D3(BJ)": -0.05, "ωB97M-V": 0.0, "spread": "0.19 eV (173%)"}, "notes_on_the_results": {"doubts": ["By r²SCAN+rVV10 this form wouldn't be taken up in 100 s at 100 Pa and then stay for a second, between 100 and 300 °C, so the layer may not form.", "At 200 °C, with the inhibitor at 100 Pa and what it gives off at 0.1 Pa, this layer's free energy is about 0.4 eV a cell above that of a layer of 1 molecule, by r²SCAN+rVV10 and a lone molecule's thermal terms. So it would fill only with more of the inhibitor, or less of that gas."]}}}, "precursor_on_a_full_layer": {"TiN(100)": {"cell": "1.78 nm², with 264 atoms in the slab and its layer, 2×2 k-points and a cutoff of 570 eV", "doubts": ["Some of these results are doubtful; see the notes after them."], "not_searched": ["The clean face's reaction MoOF₄ → MoF₄* + O* wasn't searched here."], "whole_molecule": {"held_by": "the charge that it has traded with the surface, with no bond or hydrogen bond, going by distances", "shortest_distances_Å": {"its Mo to an inhibitor's H": 2.99}, "bader_charge_of_the_bound_molecule_e": -0.52, "binding_energy_eV": {"r²SCAN+rVV10": -0.88, "rev-vdW-DF2": -0.72, "optB88-vdW": -0.89, "spread": "0.17 eV (19%)"}, "vibrations": "estimated", "desorption": {"log10_prefactor_per_second_at_400_C": 15.9, "log10_rate_constant_per_second": {"r²SCAN+rVV10": [8.8, 10.4, 11.4], "rev-vdW-DF2": [10.4, 11.6, 12.4], "optB88-vdW": [8.7, 10.3, 11.3], "spread": [1.7, 1.3]}}}, "notes_on_the_results": {"doubts": ["The bound precursor is partly or wholly an ion, with no bond to the face or the layer. Such ions repel, so this binding holds only for about one to a cell, and doesn't show that they would fill the sites. No hybrid checked that transfer of charge, which semilocal functionals tend to overstate."]}}, "SiO₂": "It wasn't calculated, since this layer isn't shown to stay at any of these temperatures, by any of the methods."}, "precursor_on_a_layer_with_one_molecule_missing": {"TiN(100)": {"cell": "1.78 nm², with 251 atoms in the slab and its layer, 2×2 k-points and a cutoff of 570 eV", "not_searched": ["No further reaction was searched, since in the learned potential the precursor reacts freely with the face itself."], "whole_molecule": {"held_by": "bonding of its O to the face's Ti, bonding of its F to the face's Ti, bonding of its Mo to an inhibitor's N and hydrogen bonding of its F to an inhibitor's H", "shortest_distances_Å": {"its F to the face's Ti": 1.92, "its O to the face's Ti": 1.83}, "height_of_its_Mo_above_the_undisturbed_layer's_highest_heavy_atom_Å": -2.7, "bader_charge_of_the_bound_molecule_e": -1.44, "binding_energy_eV": {"r²SCAN+rVV10": -3.77, "rev-vdW-DF2": -2.75, "optB88-vdW": -3.18, "spread": "1.02 eV (27%)"}, "vibrations": "estimated", "desorption": {"log10_prefactor_per_second_at_400_C": 18.4, "log10_rate_constant_per_second": {"r²SCAN+rVV10": [-17.4, -9.4, -4.3], "rev-vdW-DF2": [-7.5, -1.7, 1.9], "optB88-vdW": [-11.6, -4.9, -0.7], "spread": [9.9, 7.7, 6.2]}}}}, "SiO₂": "It wasn't calculated, since this layer isn't shown to stay at any of these temperatures, by any of the methods."}, "comparison": {"about": "These are calculated steps on ideal slabs, and no forecast of whether or where a film grows, even where the methods agree. A rule that we built on such steps called 22 of 50 published cases of selective deposition rightly (44%), where always saying “no selectivity” gets 25. What follows comes from the same states as the rates above. The precursor's uptake is how often an empty site gains it for at least a second. Where the bound molecule stays that long, every collision is assumed to count, less any that a calculated saddle before that state turns back. Otherwise it's the collisions times the chance of its likeliest reaction that leaves its central atom there. It has a range where a product can fall back or carry that atom off, or where the whole molecule, if it ignored its neighbours, would fill most sites but leaves within a second, as the further step that uses that state up takes a second or no time. Where r²SCAN+rVV10 has a by-product leave within that second, its calculated exit is the further step, and gives no range. By our own criterion the inhibitor stays where a lone molecule takes the layer's form within 100 s at 100 Pa, and then can't return to the gas within a second. A form that loses an H to a metal, or an acidic one to a bare metallic nitride's N or a metal's adsorbed O (whose hop to the metal is assumed), stays instead unless it's over 0.2 eV uphill in free energy, with that H adsorbed or gone as H₂ at 0.1 Pa, and always where we lack the H's energy. The layer is then taken to be complete, unless heat removes one of its molecules, or takes one over the top of a scission on a metal (other than a β hydrogen's), within a second, which may only thin it, and the precursor then has no rate. Nor has it where a form that wouldn't last crosses such a top, or loses one of two fragments other than H, sooner than it returns to the gas. Otherwise, where no form stays the surface is taken to be clean, though a few molecules may still break there, and where only another form does, whose layer wasn't calculated, the precursor has no rate. A layer is full by our own cut-off on what a further molecule gains, and a missing molecule's site is as it was before the inhibitor came. Further bonds, cross-links and reactions of a molecule's leftover ligands are left out, and only a few sorts of loss were searched. A form that has given off a by-product is assumed not to return, though on a hydroxylated oxide it might, by taking a neighbouring OH's proton.", "the_inhibitor's_fate": {"TiN(100)": {"note": "These leave out its decomposition, which has no calculated rate.", "r²SCAN+rVV10": ["stays unless it decomposes", "stays unless it decomposes", "stays unless it decomposes"], "rev-vdW-DF2": ["stays unless it decomposes", "stays unless it decomposes", "stays but may not fill its layer"], "optB88-vdW": ["stays unless it decomposes", "stays unless it decomposes", "stays unless it decomposes"]}, "SiO₂": {"r²SCAN+rVV10": ["reacts too slowly to stay", "reacts too slowly to stay", "reacts too slowly to stay"], "rev-vdW-DF2": ["reacts too slowly to stay", "reacts too slowly to stay", "reacts too slowly to stay"], "optB88-vdW": ["reacts too slowly to stay", "reacts too slowly to stay", "reacts too slowly to stay"], "HSE06-D3(BJ)": ["reacts too slowly to stay", "reacts too slowly to stay", "reacts too slowly to stay"], "ωB97M-V": ["reacts too slowly to stay", "reacts too slowly to stay", "reacts too slowly to stay"]}}, "log10_of_the_precursor's_uptake_on_TiN(100)_over_that_on_SiO₂": {"without the inhibitor": {"r²SCAN+rVV10": [0.0], "rev-vdW-DF2": [0.7, 1.5, 2.1], "optB88-vdW": [0.1, 0.8, 1.5]}}, "at_400_C": {"the inhibitor": "By r²SCAN+rVV10, on TiN(100) the inhibitor stays unless it decomposes, and on SiO₂ it reacts too slowly to stay. On TiN(100) the layer's form lasts only if the H that it loses is carried off. On TiN(100) no rate is given for the layer's loss by heat. On SiO₂ the inhibitor would react in about 10^3.9 s, so a longer dose or a slightly lower barrier would leave some of it. On SiO₂ the inhibitor's own barrier is rough, as its top is no saddle.", "without the inhibitor": "By r²SCAN+rVV10, on TiN(100) the precursor binds by 5.3 eV and stays, and is assumed to be taken up at every collision, which is an upper limit, as any barrier on its way in is left out. On SiO₂ the precursor is taken up by reacting (O–H* + MoOF₄ → O–MoOF₃* + HF), at about 10^4 s⁻¹. Its calculated uptake is within tenfold on the two by r²SCAN+rVV10 and optB88-vdW, but at least tenfold faster on TiN(100) by rev-vdW-DF2. It's over 1 s⁻¹ on both by all 3 methods."}}, "run_times": {"about": "Measured hours of all the calculations that this pair draws on, most of which other records share. A card is a GPU.", "programs": ["dft", "dft", "PET-MAD-S 1.6.0", "dft-python", "simple-dftd3 1.7"], "r²SCAN+rVV10": {"core_hours": 1637.56}, "rev-vdW-DF2": {"core_hours": 187.53}, "optB88-vdW": {"core_hours": 180.56}, "HSE06-D3(BJ)": {"core_hours": 2.79, "card_hours": 0.14}, "ωB97M-V": {"core_hours": 7.07, "card_hours": 0.26}, "searches, and other runs": {"core_hours": 729.08, "card_hours": 0.29}}}